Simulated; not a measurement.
{"formula": "Y6Mg23Sb", "space_group": "Fm-3m", "property": "relaxed structure and formation energy", "method": {"name": "r²SCAN", "program": "dft", "known_error": "On alloys and other crystals with few anions or none in our tests, it missed measured formation enthalpies by 0.05 eV per atom and volumes by 1.5% on average. Its competing phases and elements may have used any of our builds. Put on one zero, their energies agreed within 0.13 meV per atom in nine of ten, but about one magnetic run in fifty ended in another state."}, "notes": ["A learned potential took the relaxation's first steps, and DFT finished it. No distortion of lower symmetry was looked for, except any that an order of spins or orbitals brings, so the crystal may be unstable against one.", "The values with spin–orbit coupling rest on a further run, with no atom moved. All the others leave it out.", "The hull is built from a list of measured and predicted phases of these elements, in the same method. Most of those were relaxed by a learned potential and then loosely by DFT, which in a few left the potential's cell as it was.", "In our tests the cohesive energies of 22 transition metals missed by 0.4 eV per atom on average, and a compound carries its elements' errors in proportion.", "The states at the Fermi level are averaged over about 0.1 eV.", "A label such as Mg1 counts that element's sites, in the structure's order.", "The formation energy is relative to hcp Y (ferromagnetic in r²SCAN, unlike the real metal; the moments lower that metal by about 40 meV per Y atom), hcp Mg and rhombohedral Sb.", "Our list of phases has no other structure of this formula, so none was compared."], "structure": {"cell": {"a": 14.349}, "sites": [["Y", "24e", 0.2892, 0, 0], ["Mg", "4a", 0, 0, 0], ["Mg", "24d", 0, 0.25, 0.25], ["Mg", "32f", 0.1219, 0.1219, 0.1219], ["Mg", "32f", 0.3315, 0.3315, 0.3315], ["Sb", "4b", 0.5, 0.5, 0.5]], "relaxed_in": "r²SCAN", "before_relaxation": {"source": "a guess, made by putting other elements into another crystal's structure, and relaxing or resizing it with learned potentials", "space_group": "Fm-3m", "cell": {"a": 14.341}, "sites": [["Y", "24e", 0.2902, 0, 0], ["Mg", "4a", 0, 0, 0], ["Mg", "24d", 0, 0.25, 0.25], ["Mg", "32f", 0.1202, 0.1202, 0.1202], ["Mg", "32f", 0.3297, 0.3297, 0.3297], ["Sb", "4b", 0.5, 0.5, 0.5]]}}, "values": {"formation_energy_eV_per_atom": -0.176, "energy_above_hull_meV_per_atom": 0, "cohesive_energy_eV_per_atom": 2.4, "band_gap_eV": 0.0, "states_at_fermi_level_per_eV_per_atom": 0.62, "unenhanced_sommerfeld_coefficient_mJ_per_K2_per_mol_of_atoms": 1.46, "density_g_per_cm3": 2.73, "volume_Å3_per_atom": 24.62, "magnetic_order": "none", "formation_energy_with_spin_orbit_eV_per_atom": -0.176, "band_gap_with_spin_orbit_eV": 0.0, "states_at_fermi_level_with_spin_orbit_per_eV_per_atom": 0.62, "dimensions_of_bonding": 3, "is_polar": false, "nearest_neighbours_Å": {"Mg–Mg": 2.93, "Y–Sb": 3.02}, "neighbours": {"Y": "1 Sb at 3.02 Å and 12 Mg (4 at 3.45, 4 at 3.47 and 4 at 3.63 Å)", "Mg1": "8 Mg at 3.03 Å [cube]", "Mg2": "8 Mg (4 at 2.93 and 4 at 3.13 Å) and 4 Y at 3.63 Å [icosahedron]", "Mg3": "10 Mg at 3.03 to 3.50 Å and 3 Y at 3.45 Å", "Mg4": "9 Mg (3 at 2.93, 3 at 3.15 and 3 at 3.31 Å) and 3 Y at 3.47 Å [icosahedron]", "Sb": "6 Y at 3.02 Å [octahedron]"}, "lowest_mixture_of_other_formulas": [{"formula": "Y2Mg7", "space_group": "Cmcm", "share_of_atoms": 0.75, "formation_energy_eV_per_atom": -0.092, "structure_is_by_analogy": true}, {"formula": "Mg", "share_of_atoms": 0.183}, {"formula": "YSb", "space_group": "Fm-3m", "share_of_atoms": 0.067, "formation_energy_eV_per_atom": -1.399, "structure_is_from": "the Materials Project"}], "energy_above_that_mixture_meV_per_atom": -13}, "notes_on_the_results": {"notes": ["The relaxed crystal is itself among the listed phases, one built by analogy with a form of La₆Mg₂₃Sb.", "No lower state came from starting with parallel or opposed spins."]}, "run_times": {"relaxation_and_ground_state": ["The learned potential PET-MAD, first guess at the structure, which DFT may not use (30 atoms): 11 s on 4 vCPUs (AMD EPYC).", "r²SCAN single point, 2 runs (30 atoms): 27 s (4×4×4 k-mesh, light settings) and 2.8 min (16 k-points, spin-polarised) on 4 vCPUs (Intel Xeon).", "r²SCAN single point, 8 runs: from 15 s (30 atoms, 5×5×5 k-mesh) to 57 s (60 atoms, 32 k-points, spin-polarised, light settings) on 16 vCPUs (Intel Xeon), summing to 5.3 min.", "r²SCAN relaxation (30 atoms, 4×4×4 k-mesh, 5 steps): 12 s on 16 vCPUs (Intel Xeon).", "r²SCAN single point with band energies (30 atoms, 4×4×4 k-mesh, bands at 32 k-points): 33 s on 16 vCPUs (Intel Xeon).", "r²SCAN single point with density of states (30 atoms, 3×3×3 k-mesh, 6×6×6 k-mesh for the density of states): 15 s on 16 vCPUs (Intel Xeon).", "r²SCAN+SOC single point with density of states (30 atoms, 3×3×3 k-mesh, 6×6×6 k-mesh for the density of states): 32 s on 16 vCPUs (AMD EPYC).", "Together these used 2.0 vCPU-hours."]}}